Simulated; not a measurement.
{"title": "CCl₄ breaking its C–Cl bond, on bare β-Mo₂N(001)", "sort": "an etchant's dissociation", "process": "chemical etching, by neutral molecules or atoms in a vacuum, with no ions, light or solvent", "equation": "the surface + CCl₄(g) → CCl₃ (on 2 Mo) + Cl (on 2 Mo), where the CCl₃ is held only through its Cl, with no bond from its C to the surface", "notation": "A star marks an atom that is bound to the rest of the solid, a dot a dangling bond, and (g) one molecule or atom in the gas.", "surface": "bare β-Mo₂N(001).", "molecules": ["CCl₄, carbon tetrachloride"], "series": [{"series": "A molecule breaks one of its bonds on a bare surface (the surface: bare β-Mo₂N(001))", "what_changes": "the etchant", "here": "CCl₄"}, {"series": "A molecule breaks one of its bonds on a bare surface (the etchant: CCl₄)", "what_changes": "the surface and its site", "here": "bare β-Mo₂N(001)"}], "method": {"slab": "The slab was cut from the bulk crystal, with 4 atomic layers. The lowest 2 are held at the bulk's places. The best arrangements from annealing with the learned potential PET-MAD-S were at most 0.01 eV lower in DFT. For this record DFT relaxed all but the 48 held atoms of the slab's 96 (Mo₆₄N₃₂), in a periodic cell of 12.01 by 12.01 Å at 90° (1.44 nm²) that is 25 Å high.", "dft": "Plane-wave PAW DFT, with a cutoff of 510 eV (around which the plane waves fade out), a 3×3 mesh of k-points centred on Γ, Gaussian smearing of 0.2 eV and a dipole correction. Each gas is one molecule in a box, at the same cutoff. Structures were converged on r²SCAN+rVV10's own forces, to 0.03 eV/Å unless a doubt says otherwise, by our optimiser, in which a learned potential only chooses the next point. Each energy is then a single point with a search for lower electronic states, magnetic ones included. The values in rev-vdW-DF2 and RPBE are such single points on r²SCAN+rVV10's structures, and not those methods' own minima or saddles. RPBE has no dispersion term, so can put a state that dispersion binds, as it does a large adsorbed molecule, far too high. The values on a finer k-mesh are single points on the same structures.", "search": "Paths were searched with the potential PET-MAD (PET-MAD-S 1.6, learned from r²SCAN without spin), with D3(BJ) added. From 6 choices of reacting atoms it relaxed 80 poses with the bonds half made, tried to climb from 7 of them to saddles, and drove the bonds from 10 other starts, and found 10 paths, repeats included. The choices were of these sorts: with only Cl drawn to Mo; with Cl drawn to Mo and C to N; with Cl drawn to Mo and C to Mo. One of the lowest paths was then tried in DFT. A lower path, or another reaction altogether, may exist. Any barrier between the gas and the path's start wasn't searched for in DFT. Beside those counts, a second search from 23 new starts, with another learned potential, offered DFT no further path. The lowest product was sought from poses of the whole gas, and then by 556 relaxations in another learned potential, with the fragments set down at random sites or as in like cases' products. DFT relaxed 1 of the forms that those searches gave. The times that are listed leave out those searches' runs on the potentials.", "zero_point_terms": "They are harmonic, from the vibrations of 10 atoms at and around the reacting bonds, with all the others held."}, "known_errors": ["This sort of step hasn't been checked against measurements. Where 17 saddles from the same search were set against experiments, mostly for small molecules on silicon and metals, r²SCAN+rVV10's energy from the gas was off by 0.38 eV on average (70% of their mean size), and too low in 16. In a related check of 14 measured bonds of H, O, Cl and I atoms to metals, r²SCAN+rVV10 overbound by a mean 12% (28% in the four with a halogen), where RPBE erred by 5%.", "In a random 44 steps with a whole barrier, a harder search from another seed moved that by a mean 0.04 eV (3%), and lowered no highest saddle by over 0.05 eV, but in two it found only a barrier 0.3 or 0.5 eV (5 or 48%) higher. Of eight with a partial or stray path, it lowered one by 1.05 eV (75% of those barriers' mean). Of 11 with no barrier, it gave a saddle in one. ", "Energies are electronic ones, extrapolated to no smearing, with no zero-point, thermal or entropy terms and no spin–orbit coupling. They hold for this slab and coverage, and the slab's size wasn't varied for this case."], "doubts": ["Some of these results are doubtful; see the notes after them."], "reacting_bonds": {"mechanism_searched": "One C–Cl bond parts. The halves were drawn towards open atoms of the surface, but are free to end anywhere, or to part further.", "site_and_mechanism": "with only Cl drawn to Mo", "bonds_to_break": ["Cl98–C97"], "pairs_that_the_search_drew_together": ["Mo73–Cl98"]}, "outcome": "No barrier was found along this path. DFT followed it downhill to the reacted state. It starts 0.28 eV below the reactants apart, with the gas's nearest atom 3.9 Å from one of the surface's. The lowest product found with no other bond of the gas parted is CCl₃ (on 3 Mo) + Cl (on 2 Mo).", "values": [{"quantity": "barrier from the path's start to its end", "definition": "No saddle was found, in r²SCAN+rVV10. The other methods didn't test that.", "eV": {"r²SCAN+rVV10": 0.0}}, {"quantity": "reaction energy", "definition": "The energy of the path's end less that of the reactants apart. It's negative where the step releases energy. The product is the minimum in which this path ends, and may not be the lowest.", "eV": {"r²SCAN+rVV10": -3.26, "rev-vdW-DF2": -2.78, "RPBE": -1.54, "r²SCAN+rVV10 on a finer k-mesh": -3.25}, "agreement": "The slab's 2 methods with dispersion agree on the sign, and span 0.48 eV, or 15% of r²SCAN+rVV10's value. RPBE, without dispersion, has the same sign as r²SCAN+rVV10.", "zero_point_term_to_add_eV": {"r²SCAN+rVV10": -0.04}}, {"quantity": "reaction energy to the lowest product found", "definition": "The energy of the same bond's splitting, to the lowest product of a separate search over sites and conformers, which a learned potential proposed and DFT relaxed. No path to that product was calculated. This case's series take this value. In it C97 is bonded to Cl99, Cl100, Cl101 and Mo93; Cl98 is bonded to Mo89 and Mo73.", "eV": {"r²SCAN+rVV10": -4.95, "rev-vdW-DF2": -4.43, "RPBE": -2.93, "r²SCAN+rVV10 on a finer k-mesh": -4.95}, "agreement": "The slab's 2 methods with dispersion agree on the sign, and span 0.52 eV, or 11% of r²SCAN+rVV10's value. RPBE, without dispersion, has the same sign as r²SCAN+rVV10."}], "notes": ["In rev-vdW-DF2 the atoms' moments differ much from r²SCAN+rVV10's in the surface before the step and the path's end.", "In RPBE the atoms' moments differ much from r²SCAN+rVV10's in the surface before the step and the path's end."], "states": {"about": "All of these are r²SCAN+rVV10's, unless a key names another method. An atom's number is its place in the cell, and a bonded neighbour is any atom within about 1.3 times the sum of the covalent radii, which at a saddle can be a mere contact. Energies count from the surface before the step, with any arriving gas far away. Atoms' moments are Hirshfeld's. Where a molecule has no bound empty level, its LUMO is a state of its box. A d band's centre is taken from 10 eV below the Fermi level to 5 eV above. The dipole is the whole cell's, and is positive where its positive end is on top.", "in_order": [{"state": "the surface before the step", "is": "a minimum", "bonded_neighbours_Å": {"Mo73": "N82 2.16, N85 2.16, Mo66 2.69, Mo65 2.69"}, "bader_charges_e": {"Mo73": 0.62}, "moments_muB": {"cell": 0.0, "Mo73": 0.02}, "work_function_eV": 3.78, "d_band_centres_from_the_fermi_level_eV": {"Mo73": -0.56}, "cell's_moment_by_method_muB": {"r²SCAN+rVV10": 0.0, "rev-vdW-DF2": 0.0, "RPBE": 0.0}, "dipole_e_Å": 0.29}, {"state": "the arriving gas", "is": "a molecule of CCl₄", "lengths_Å": {"Cl98–C97": 1.77}, "bonded_neighbours_Å": {"C97": "Cl99 1.77, Cl100 1.77, Cl98 1.77, Cl101 1.77", "Cl98": "C97 1.77"}, "bader_charges_e": {"C97": 0.54, "Cl98": -0.13}, "homo_lumo_gap_eV": {"r²SCAN+rVV10": 5.31}}, {"state": "the path's start", "is": "no minimum, but the point from which DFT's free relaxation began, as the potential's search placed it", "energy_eV": -0.28, "lengths_Å": {"Cl98–C97": 1.79, "Mo73–Cl98": 3.85}}, {"state": "the path's end", "is": "a minimum", "energy_eV": -3.26, "lengths_Å": {"Cl98–C97": 3.53, "Mo73–Cl98": 2.65}, "bonded_neighbours_Å": {"Mo73": "N82 2.15, N85 2.16, Mo66 2.65, Mo65 2.79, Cl98 2.65", "C97": "Cl101 1.75, Cl100 1.98, Cl99 2.09", "Cl98": "Mo90 2.48, Mo73 2.65"}, "bader_charges_e": {"Mo73": 0.82, "C97": 0.25, "Cl98": -0.62, "sum over the atoms from the gas": -1.35}, "moments_muB": {"cell": -0.02, "Mo73": 0.04, "C97": 0.0, "Cl98": 0.0}, "work_function_eV": 4.4, "dipole_e_Å": -0.2, "other_bonds_since_the_reactants": "Mo78–Cl99, Mo90–Cl98 and Mo91–Cl100 formed"}]}, "structures": {"about": "Positions in Å of the reacting groups and the atoms that hold them, with the vacuum along +z. The minima and saddles are r²SCAN+rVV10's. The slab is periodic in its plane, so two bonded atoms may be printed a cell apart.", "the path's start": "Mo65 3.00 0.00 10.31; Mo66 6.00 3.00 10.31; Mo73 4.50 1.50 11.97; Mo78 1.50 4.51 11.97; N82 3.00 3.01 12.36; N85 6.01 0.00 12.37; Mo90 7.51 1.50 12.07; Mo91 4.50 4.51 12.07; C97 4.06 1.96 17.32; Cl98 4.78 1.32 15.81; Cl99 3.01 0.73 18.04; Cl100 3.11 3.41 16.93; Cl101 5.35 2.38 18.45", "the path's end": "Mo65 2.99 0.00 10.30; Mo66 5.99 3.01 10.31; Mo73 4.59 1.53 12.00; Mo78 1.47 4.46 12.01; N82 3.02 2.98 12.24; N85 6.03 -0.07 12.14; Mo90 7.49 1.60 12.10; Mo91 4.49 4.57 12.10; C97 3.07 3.50 15.22; Cl98 6.10 2.07 14.11; Cl99 1.24 4.19 14.48; Cl100 4.26 4.95 14.56; Cl101 2.94 3.83 16.93"}, "notes_on_the_results": {"doubts": ["In r²SCAN+rVV10 this slab is slightly lower with weak magnetic moments, which may be an artefact of the functional.", "The program warned of the electronic state or energy of the lowest product (unconfirmed state)."]}, "run_times": ["search for the step's paths with the learned potential PET-MAD and D3(BJ) (101 atoms): 1,154 s on 16 vCPUs (AMD EPYC).", "starts for a second search with the learned potential PET-MAD and D3(BJ) (101 atoms): 366 s on 8 vCPUs (AMD EPYC).", "searches for saddles and their ends with a learned potential, and not DFT (101 atoms): 19 s on one shared H100.", "r²SCAN+rVV10 relaxation, with the learned potential PET-MAD choosing the steps (96 atoms): 483 s on 16 vCPUs (Intel Xeon 6975P-C).", "r²SCAN+rVV10 single point, with a search for lower electronic states, 4 runs (96 to 101 atoms): 3,610 to 8,362 s each on 32 vCPUs (Intel Xeon, Intel Xeon Platinum 8488C).", "r²SCAN+rVV10 relaxation of a molecule in the DFT code, with the learned potential PET-MAD choosing the steps (5 atoms): 13 s on 8 vCPUs (AMD EPYC).", "r²SCAN+rVV10 single point of a molecule in the DFT code, with a search for lower electronic states, 2 runs (5 atoms): 16 to 29 s each on 8 vCPUs (AMD EPYC).", "r²SCAN+rVV10 search for saddles and their ends in the DFT code, with the learned potential PET-MAD choosing the steps (101 atoms): 11,528 s on 32 vCPUs (Intel Xeon).", "r²SCAN+rVV10 relaxation, with the learned potential PET-MAD choosing the steps (101 atoms): 2,205 s on 32 vCPUs (AMD EPYC 9755).", "rev-vdW-DF2 single point, with a search for lower electronic states, 3 runs (96 to 101 atoms): 304 to 653 s each on 32 vCPUs (AMD EPYC, Intel Xeon, Intel Xeon 6975P-C).", "RPBE single point, with a search for lower electronic states, 3 runs (96 to 101 atoms): 307 to 572 s each on 32 vCPUs (AMD EPYC, Intel Xeon, Intel Xeon Platinum 8488C).", "r²SCAN+rVV10 single point, with a search for lower electronic states, 3 runs (96 to 101 atoms): 2,449 to 5,251 s each on 60 vCPUs (AMD EPYC).", "rev-vdW-DF2 single point of a molecule in the DFT code, with a search for lower electronic states (5 atoms): 15 s on 8 vCPUs (AMD EPYC).", "RPBE single point of a molecule in the DFT code, with a search for lower electronic states (5 atoms): 16 s on 8 vCPUs (Intel Xeon).", "r²SCAN+rVV10 force constants by finite differences in the DFT code (101 atoms): 6,283 s on 32 vCPUs (Intel Xeon).", "r²SCAN+rVV10 force constants by finite differences in the DFT code (5 atoms): 65 s on 8 vCPUs (AMD EPYC).", "r²SCAN+rVV10 force constants by finite differences in the DFT code (96 atoms): 2,325 s on 16 vCPUs (Intel Xeon)."]}